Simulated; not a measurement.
{"formula": "BeSn2Br6", "space_group": "C2/c", "property": "Mössbauer parameters", "of": {"nucleus": "119Sn"}, "method": {"name": "r²SCAN+rVV10", "program": "dft", "known_error": "In our tests its isomer shifts missed 27 measured ones by 0.12 mm/s on average, and its splittings were typically a quarter off, and too large for tin(II)."}, "notes": ["The parameters are for atoms at rest. Velocities are for the γ ray of 23.87 keV. The splitting has the sign of eQVzz, for the excited level's tabulated quadrupole moment Q of −132 mb (Stone, IAEA, INDC(NDS)-0833, 2021).", "The isomer shift is against CaSnO₃ or SnO₂, from the density at the nucleus by a straight line that is fitted to the measured shifts of 27 sites. How well it ranks similar crystals hasn't been tested.", "Spin–orbit coupling is left out, which can move the gradients at and beside Sn. In our tests it moved some heavy elements' by next to nothing, and Bi's in Bi₂Se₃ by over half.", "The remaining notes are on the crystal's structure and ground state.", "The gap of a halide in r²SCAN+rVV10 is typically 25 to 35% too narrow, by our tests."], "caution": "The crystal's structure or ground state is in some doubt; see the notes after the results.", "values": {"sites": {"Sn": {"isomer_shift_mm_per_s": 3.72, "quadrupole_splitting_mm_per_s": 1.23, "Vzz_1e21_V_per_m2": -14.4, "asymmetry": 0.42, "Vzz_axis": "at 30° to its shortest bond (to Br)"}}}, "structure": {"cell": {"a": 16.694, "b": 8.866, "c": 10.607, "beta": 135.24}, "sites": [["Be", "4e", 0, 0.0956, 0.25], ["Sn", "8f", 0.1246, 0.3449, 0.7195], ["Br", "8f", 0.129, 0.2487, 0.4784], ["Br", "8f", 0.1013, 0.3487, 1.0291], ["Br", "8f", 0.1115, -0.0293, 0.2492]], "relaxed_in": "r²SCAN+rVV10", "starting_structure": "a calculated one from the Alexandria database"}, "ground_state": {"method": "r²SCAN+rVV10", "program": "dft", "energy_above_hull_meV_per_atom": 54, "magnetic_order": "none"}, "notes_on_the_results": {"notes": ["By Löwdin's projections, Sn's valence shell holds 1.89 s and 1.51 p electrons, of which the p orbital along the axis of Vzz holds 0.60 electrons, and the two across it 0.45 each on average. These counts move charge from anions to cations, so they compare only between sites with like neighbours, and to about 0.03 electron. In our tests an imbalance of under 0.2 electron followed the gradient poorly. In a few test crystals an s electron was worth about +3.6 mm/s of shift, and a p electron −0.4.", "The remaining notes are on the crystal's structure and ground state.", "The crystal's relaxation moved far from the starting structure."]}, "run_times": {"this_property": ["r²SCAN+rVV10 single point with electric field gradients (18 atoms, 84 k-points): 12 s on 16 vCPUs (Intel Xeon).", "r²SCAN+rVV10 single point (18 atoms, 84 k-points): 23 s on 16 vCPUs (Intel Xeon).", "Together these used 9.3 vCPU-minutes."]}}